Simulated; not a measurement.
{"title": "A matched pair for the selective deposition of Mo: Mo(cht)(CO)₃, with aniline as the inhibitor, on TiN(100) and on Al₂O₃", "precursor": "Mo(cht)(CO)₃ [tricarbonyl(cycloheptatriene)molybdenum]", "inhibitor": "aniline", "co-reactant": "H₂ [hydrogen]", "series": ["Selective deposition: each precursor, after aniline, on two surfaces. The first is bare TiN(100), and the second is amorphous Al₂O₃ with 7.2 OH per nm²", "Selective deposition: Mo(cht)(CO)₃ [tricarbonyl(cycloheptatriene)molybdenum], after each inhibitor, on two surfaces. The first is bare TiN(100), and the second is amorphous Al₂O₃ with 7.2 OH per nm²"], "method": "Plane-wave PAW DFT, on periodic slabs. Learned potentials quenched any glass and proposed the poses and paths, and r²SCAN+rVV10 refined the lowest, so it gives the structures, bond lengths and charges. The other functionals' energies are single points on those structures, with hybrids only where the slab has a gap. A lower pose or path may exist, and only a few sorts of first reaction were searched. On a layer those were up to three sorts at what is left of the surface, and one attack on the inhibitor.", "known_errors": "Such calculations failed our test of whether they predict a measured selectivity. A kinetic rule, which we fixed beforehand, turned their energies into a call of growth on one surface, on the other, or with no selectivity. It was right for 22 of 50 published cases (44%), where always saying “no selectivity” is right for 25. Of the 25 selective cases it got 6 and had 3 backwards, and it called 9 of the other 25 selective. Where all the functionals agreed it was right for 19 of 38. On 24 further cases it got 11, as does that same guess. This tests the slabs, the energies and that rule together, and says nothing of any one energy's accuracy. The simpler comparisons of rates that are given here weren't tested themselves, and neither they nor the methods' agreement should be read as a forecast of whether or where a film grows. Each surface is one small, ideal patch, which is taken to stay as it is. A rate is that of the most reactive site that was found, however scarce, so a face with few such sites can seem as reactive as one with many. Steps, grain boundaries, dirt, later reactions, the precursor's decomposition in the gas and the growth of nuclei are left out, so a ratio of first steps' rates isn't a film's selectivity. This method's transition states missed our check against measurements: r²SCAN+rVV10 put 18 of 19, mostly of small molecules on silicon and metals, lower against the gas than experiments do, and was off by 0.38 eV on average (76% of their mean size, or 3.7 decades in a rate at 250 °C), and rev-vdW-DF2 by 0.30 eV (59%). A second check judged r²SCAN+rVV10's mean errors by pass marks that we fixed beforehand. Its measurements are mostly of small molecules, and its desorptions mostly of weakly bound ones, near 200 K. The 55 free-energy barriers to desorption from metals were 22% off, mostly too high, which passes, but is no better than guessing one value for all (rev-vdW-DF2 was 30% off, mostly too low, and misses). Without Au and Ag r²SCAN+rVV10's error is 32%, which would miss. The 31 on bare oxides and graphite were 18% off, which passes (rev-vdW-DF2 was 29% off, and misses). The 20 prefactors of desorption were 1.5 decades off, mostly too high, which only just passes, but is no better than guessing one value for all. The 16 free-energy barriers to a first reaction on metals were 26% off, mostly too low, which misses (rev-vdW-DF2 was 26% off, mostly too low, and misses). The 14 free-energy barriers to a layer's decomposition on metals were 51% off, mostly too high, which misses, and is no better than guessing one value for all (rev-vdW-DF2 was 50% off, and misses). The worst was four times too high, in a perfect layer that left its fragments no free site, and 3 more layers gave no value. The 10 chances that a precursor reacts at a collision were 4.2 decades off, too high in 8, which misses, and is no better than guessing one value for all (rev-vdW-DF2 was 4.0 decades off, too high in 8, and misses). About half of those references are our estimates from the dose that saturates a face, whereas the calculation is for its best site. The 12 chances that H₂ or CH₄ reacts at a collision with a metal were 1.6 decades off, too high in 12, which passes (rev-vdW-DF2 was 1.0 decades off, too high in 10, and passes). The 43 full layers' densities were 27% off, which misses. On metals the outcome was right for 42 of 43 molecules that react on heating, and 18 of 27 that leave whole, which misses. Another 5 of its slowest cases hadn't ended. No rate was checked for a precursor of Mo, Ru or Hf, on a native oxide, or for any precursor on a layer. The Al₂O₃ slab isn't in its lowest form. The values here count from the slab as it was prepared, unless they say otherwise.", "definitions": "Energies are electronic ones, in eV, with no zero-point term. A binding energy, a top and a reaction energy count from the surface and the molecule apart, and are negative where they lie lower. A reaction's top is its highest saddle, or what stands in for one, and its products may lie higher still. Its barrier is that top above the whole molecule's bound state, as it's given. No barrier was searched between that state and the gas or a path's start, so the desorption barrier is taken as the binding's size. A reaction's values are those of the site where its path was followed, and its product may lie lower at another. A table of the fastest reaction's rates takes each method's own fastest at each temperature. But on a layer each reaction's way in from the gas was followed too, and gives the top where it's the harder step. A layer's loss counts from the intact layer, with any co-reactant apart. It's that of one of the better-held molecules, so a weaker one may go sooner, and the last ones later. A method that has no value for it is given r²SCAN+rVV10's in the fates. Those and the uptakes are a freshly dosed layer's, before any co-reactant. A star marks what is bound to the surface, and ·H a molecule or ligand that has taken up a hydrogen.", "rates": {"about": "Rates are by transition-state theory, from each named method's energies on r²SCAN+rVV10's structures, with a value for each temperature. The spread is the range of the methods' logarithms. rev-vdW-DF2 and optB88-vdW are close kin, so their agreement shows little. Gases are ideal, with their translation, rigid rotation, symmetry number and spin. Calculated vibrations are r²SCAN+rVV10's harmonic ones, of the whole molecule and of the surface's light atoms that it engages. A small imaginary one counts as real, and any under 50 cm⁻¹ is raised to that. Estimated vibrations come from a rule of ours, which turns a gas's rigid motions into soft vibrations and is fitted to calculated ones, so their prefactors are only typical ones. On 919 calculated states, most of them outside that fit, it misses the free energy's thermal part by 12% on average (about 13-fold in a rate at 280 °C), and by far more with bulky ligands, so it's shifted to match a like calculated state where there is one. For a bulky precursor that is bonded or reacting on an insulator's layer, that shift instead comes from fits of ours to how tightly its structure is held, made on about 4,000 calculated states. With each face left out in turn, they miss those states' thermal part by 5% on average (about threefold in a rate at 250 °C). They're less sure in the most crowded states, and at a top that is no saddle. On a conductor's layer the same fits are used, and are less sure, since they were made on insulators. They're corrected there by half of their mean miss on the clean face, for that precursor or else for others. Every site is taken to cover 0.2 nm², to match the calculated one, to ignore its neighbours and to trap each molecule that strikes it while it's empty. Desorption follows from that by detailed balance. “At once” marks a constant over kT/h, about 10¹³ s⁻¹, where this theory fails and no spread is given. A reaction's rate is how fast an unreacted site is converted for good, if that were its only reaction. A product can fall back until its by-product leaves, or until a further step uses it up, which is assumed to take a second. Only the time that a site spends unreacted is counted, so a rate can exceed that step's. A layer's group that leaves as a molecule counts as lost only once it's in the gas. An H atom that splits off an arriving molecule on a metal is assumed not to return. The rate includes the wait for a molecule, so it can't exceed the collisions, and methods that all reach that limit may still differ on the barrier. Tunnelling, other conformers and a weakly bound molecule's free gliding are left out, so the spread isn't the whole error. These are single steps on an ideal face, and not rates of growth.", "celsius": [150, 250, 350], "pressures_Pa": {"precursor": 10, "inhibitor": 100, "co-reactant": 100}}, "surfaces": {"TiN(100)": {"is": "bare TiN(100)", "work_function_eV": {"r²SCAN+rVV10": 2.79}}, "Al₂O₃": {"is": "amorphous Al₂O₃ with 7.2 OH per nm²", "note": "This is one patch of 1.1 nm² of one glass, whose sites differ from each other and from other patches'.", "slab's_band_edges_from_the_vacuum_eV": {"r²SCAN+rVV10": {"highest_filled": -6.72, "lowest_empty": -2.14}, "HSE06-D3(BJ)": {"highest_filled": -7.6, "lowest_empty": -1.92}}}}, "precursor_on_the_clean_surfaces": {"TiN(100)": {"cell": "1.16 nm², 104 atoms before the gas, 3×3 k-points and 540 eV", "doubts": ["Some of these results are doubtful; see the notes after them."], "whole_molecule": {"held_by": "1 bond between its Mo and the face's N and 3 bonds between its C and the face's Ti", "shortest_distances_Å": {"its Mo to the face's N": 2.1, "its C to the face's Ti": 2.57}, "its_most_stretched_bond": "Mo–C, by 92%", "bader_charge_of_the_bound_molecule_e": -1.02, "binding_energy_eV": {"r²SCAN+rVV10": -2.32, "rev-vdW-DF2": -1.86, "optB88-vdW": -2.1, "spread": "0.46 eV (20%)"}, "vibrations": "calculated", "desorption": {"log10_prefactor_per_second_at_250_C": 19.4, "log10_rate_constant_per_second": {"r²SCAN+rVV10": [-7.8, -2.6, 0.9], "rev-vdW-DF2": [-2.3, 1.9], "optB88-vdW": [-5.2, -0.4, 2.7]}}}, "fastest_reaction_by_r²SCAN+rVV10_at_250_C": {"equation": "Mo(cht)(CO)₃ → Mo(cht)(CO)₂* + CO*", "doubts": ["Its top is the highest structure on the lowest way through all that DFT's search calculated, and may be no true saddle.", "Some of these results are doubtful; see the notes after them."], "sort": "scission of its Mo–CO bond", "lengths_at_its_top_Å": {"Mo–C, parting": 2.22}, "bader_charge_of_the_gas's_atoms_at_its_end_e": -1.18, "reaction_energy_eV": {"r²SCAN+rVV10": -2.63, "rev-vdW-DF2": -2.12, "optB88-vdW": -2.36, "spread": "0.51 eV (19%)"}, "vibrations": "calculated", "log10_prefactor_per_second_at_250_C": 13.5, "notes_on_the_results": {"doubts": ["An approximate top stands in for its transition state, so its rate is rough. By r²SCAN+rVV10 at 250 °C its product mostly falls back, so its rate rests on the assumed further step, and would be higher if that is quicker.", "Its reaction energy is that of a lower form of the product, to which no way was calculated."]}}, "other_reactions": [{"equation": "Mo(cht)(CO)₃ → MoC₁₀H₈O₃*, with new covalent bonds", "r²SCAN+rVV10": {"reaction_energy_eV": -1.68}, "notes_on_the_results": {"doubts": ["At 250 °C its product mostly falls back."]}}, {"equation": "Mo(cht)(CO)₃ → C₁₀H₇MoO₃* + H*, by C–H scission, on the face's metal atoms", "r²SCAN+rVV10": {"reaction_energy_eV": -1.13}}, {"equation": "Mo(cht)(CO)₃ → C₁₀H₇MoO₃* + H*, by C–H scission, with the H going to the face's N", "doubts": ["Some of these results are doubtful; see the notes after them."], "r²SCAN+rVV10": {"reaction_energy_eV": -0.84}, "notes_on_the_results": {"doubts": ["At 250 °C its product mostly falls back.", "Its reaction energy is that of a lower form of the product, to which no way was calculated."]}}], "notes_on_the_results": {"doubts": ["The bound molecule has a bond far longer than in the gas (Mo–C, by 92%), so it's only loosely called whole. Its binding, and the barriers that count from it, are those of a molecule that has already opened or partly come apart."]}}, "Al₂O₃": {"cell": "1.11 nm², 111 atoms before the gas, 1×1 k-points and 540 eV", "doubts": ["The loss of its triene wasn't among the sorts that were searched, and might be faster than any that is given."], "whole_molecule": {"held_by": "1 bond between its O and the face's Al and 1 hydrogen bond between its O and the face's H", "shortest_distances_Å": {"its O to the face's Al": 2.11, "its O to the face's H": 1.9}, "bader_charge_of_the_bound_molecule_e": -0.02, "binding_energy_eV": {"r²SCAN+rVV10": -1.17, "rev-vdW-DF2": -1.0, "optB88-vdW": -1.27, "ωB97M-V": -1.18}, "vibrations": "calculated", "desorption": {"log10_prefactor_per_second_at_250_C": 18.9, "log10_rate_constant_per_second": {"r²SCAN+rVV10": [6.3, 8.7, 10.3], "rev-vdW-DF2": [8.4, 10.4, 11.8], "optB88-vdW": [7.8, 9.6], "HSE06-D3(BJ)": [6.0, 8.4, 10.1], "ωB97M-V": [6.3, 8.7, 10.3]}}}, "fastest_reaction_by_r²SCAN+rVV10_at_250_C": {"equation": "Mo(cht)(CO)₃ → Mo(cht)(CO)₂* + CO", "sort": "loss of its CO to the gas", "lengths_at_its_top_Å": {"Mo–C, parting": 2.7, "Mo–O, forming": 2.36}, "reaction_energy_with_the_by_product_in_the_gas_eV": {"r²SCAN+rVV10": -0.01, "rev-vdW-DF2": 0.2, "optB88-vdW": -0.04, "HSE06-D3(BJ)": -0.05, "ωB97M-V": -0.29, "spread": "0.49 eV"}, "desorption_barrier_of_the_by_product_eV": {"r²SCAN+rVV10": 0.29, "rev-vdW-DF2": 0.28, "optB88-vdW": 0.35, "HSE06-D3(BJ)": 0.32, "ωB97M-V": 0.28, "spread": "0.07 eV (24%)"}, "vibrations": "calculated", "log10_prefactor_per_second_at_250_C": 12.8}, "other_reactions": [{"equation": "O–H* + Mo(cht)(CO)₃ → O–Mo(CO)₃(cht·H)*", "doubts": ["Some of these results are doubtful; see the notes after them."], "r²SCAN+rVV10": {"reaction_energy_eV": -0.49}, "notes_on_the_results": {"doubts": ["At 250 °C its product mostly falls back.", "Its saddle is DFT's version of a proposed path's top, and wasn't joined to the reactants and the product, so a higher one may lie on the way.", "A neighbouring proton served, and at the path's end its group hasn't got the reacting group's own in return.", "Its reaction energy is that of a lower form of the product, to which no way was calculated."]}}]}}, "inhibitor_on_the_clean_surfaces": {"TiN(100)": {"cell": "1.16 nm², 104 atoms before the gas, 3×3 k-points and 510 eV", "whole_molecule": {"held_by": "1 bond between its N and the face's Ti", "shortest_distances_Å": {"its N to the face's Ti": 2.37}, "bader_charge_of_the_bound_molecule_e": -0.05, "binding_energy_eV": {"r²SCAN+rVV10": -1.35, "rev-vdW-DF2": -1.16, "optB88-vdW": -1.31, "spread": "0.19 eV (14%)"}, "vibrations": "calculated", "desorption": {"log10_prefactor_per_second_at_250_C": 17.6, "log10_rate_constant_per_second": {"r²SCAN+rVV10": [2.8, 5.7, 7.6], "rev-vdW-DF2": [5.0, 7.5, 9.1], "optB88-vdW": [3.2, 6.0, 7.9], "spread": [2.2, 1.8, 1.5]}}}, "fastest_reaction_by_r²SCAN+rVV10_at_250_C": {"equation": "aniline → NHPh* + H*, by N–H scission, with the H going to the face's N", "doubts": ["Some of these results are doubtful; see the notes after them."], "sort": "scission of its N–H bond at the face's N", "lengths_at_its_top_Å": {"N–H, parting": 1.37, "H–N, forming": 1.25}, "bader_charge_of_the_gas's_atoms_at_its_end_e": -0.31, "reaction_energy_eV": {"r²SCAN+rVV10": -0.71, "rev-vdW-DF2": -0.42, "optB88-vdW": -0.57, "spread": "0.29 eV (41%)"}, "vibrations": "calculated and estimated", "log10_prefactor_per_second_at_250_C": 12.7, "notes_on_the_results": {"doubts": ["By r²SCAN+rVV10 at 250 °C its H could return within a second, so its rate holds only if that H is carried off."]}}, "other_reactions": [{"equation": "aniline → C₆H₆N* + H*, by C–H scission, on the face's metal atoms", "doubts": ["Some of these results are doubtful; see the notes after them."], "r²SCAN+rVV10": {"reaction_energy_eV": -0.55}, "notes_on_the_results": {"doubts": ["Its reaction energy is that of a lower form of the product, to which no way was calculated."]}}, {"equation": "aniline → C₆H₆N* + H*, by C–H scission, with the H going to the face's N", "r²SCAN+rVV10": {"reaction_energy_eV": -0.03}, "notes_on_the_results": {"doubts": ["At 250 °C its product mostly falls back."]}}]}, "Al₂O₃": {"cell": "1.11 nm², 111 atoms before the gas, 1×1 k-points and 540 eV", "whole_molecule": {"held_by": "1 bond between its N and the face's Al", "shortest_distances_Å": {"its N to the face's Al": 2.1}, "its_most_stretched_bond": "N–C, by 3%", "bader_charge_of_the_bound_molecule_e": 0.04, "binding_energy_eV": {"r²SCAN+rVV10": -1.44, "rev-vdW-DF2": -1.32, "optB88-vdW": -1.52, "HSE06-D3(BJ)": -1.51, "ωB97M-V": -1.55, "spread": "0.23 eV (16%)"}, "vibrations": "calculated", "desorption": {"log10_prefactor_per_second_at_250_C": 18.0, "log10_rate_constant_per_second": {"r²SCAN+rVV10": [2.4, 5.4, 7.4], "rev-vdW-DF2": [6.6, 8.4], "optB88-vdW": [1.5, 6.8], "HSE06-D3(BJ)": [1.7, 4.8, 6.9], "ωB97M-V": [6.6]}}}, "fastest_reaction_by_r²SCAN+rVV10_at_250_C": {"equation": "OH* + aniline → NHPh* + H₂O", "sort": "condensation of its N–H with the face's O–H group", "lengths_at_its_top_Å": {"N–H, parting": 1.31, "H–O, forming": 1.21, "Al–N, forming": 1.96}, "reaction_energy_with_the_by_product_in_the_gas_eV": {"r²SCAN+rVV10": 0.28, "rev-vdW-DF2": 0.31, "optB88-vdW": 0.21, "HSE06-D3(BJ)": 0.16, "ωB97M-V": 0.24, "spread": "0.15 eV (54%)"}, "the_same_with_the_product_settled_to_a_lower_form_which_the_rates_do_not_use_eV": {"r²SCAN+rVV10": 0.14, "rev-vdW-DF2": 0.18, "optB88-vdW": 0.05, "HSE06-D3(BJ)": -0.06, "ωB97M-V": 0.05, "spread": "0.24 eV (171%)"}, "desorption_barrier_of_the_by_product_eV": {"r²SCAN+rVV10": 0.61, "rev-vdW-DF2": 0.57, "optB88-vdW": 0.6, "HSE06-D3(BJ)": 0.6, "ωB97M-V": 0.57, "spread": "0.04 eV (7%)"}, "vibrations": "calculated", "log10_prefactor_per_second_at_250_C": 12.6}, "other_reactions": [{"equation": "aniline → NHPh* + H*, by N–H scission", "r²SCAN+rVV10": {"reaction_energy_eV": -0.71}, "notes_on_the_results": {"doubts": ["At 250 °C its product mostly falls back."]}}]}}, "inhibitor_layers": {"TiN(100)": {"form": "a layer of C₆H₆N from aniline, held by N–Ti bonds (aniline → C₆H₆N* + ½ H₂)", "doubts": ["Some of these results are doubtful; see the notes after them."], "molecules_in_the_cell": 8, "height_Å": 6.5, "bonds_to_the_face": {"N–Ti": {"for_each_molecule": 1.0, "mean_Å": 1.97}}, "share_of_the_face_hidden_from_above": 0.92, "widest_opening_from_above_Å": 0.9, "widest_opening_with_one_missing_Å": 2.0, "energy_of_adding_the_first_eV": {"r²SCAN+rVV10": -1.27, "rev-vdW-DF2": -0.99, "optB88-vdW": -1.19, "spread": "0.28 eV (22%)"}, "loss_by_H₂": {"equation": "C₆H₆N* + H₂ → aniline + H*", "note": "In r²SCAN+rVV10 its top is crossed far faster than this, and the rate is set by the escape of what leaves.", "reaction_energy_with_the_by_product_adsorbed_eV": {"r²SCAN+rVV10": -0.02, "rev-vdW-DF2": 0.06, "optB88-vdW": 0.09, "spread": "0.11 eV"}, "reaction_energy_with_the_by_product_in_the_gas_eV": {"r²SCAN+rVV10": 1.66, "optB88-vdW": 1.86}, "vibrations": "calculated", "log10_rate_per_molecule_per_second": {"r²SCAN+rVV10": [-11.3, -7.4, -4.8], "rev-vdW-DF2": [-10.7, -6.9], "optB88-vdW": [-13.8, -9.4, -6.5]}}, "notes_on_the_results": {"doubts": ["The program warned of the cell with 4 molecules (density in vacuum).", "The program warned of the cell with 5 molecules (density in vacuum).", "The program warned of the cell with 6 molecules (density in vacuum).", "The program warned of the cell with 7 molecules (density in vacuum).", "The program warned of the cell with 8 molecules (density in vacuum).", "The program warned of the cell with 9 molecules (density in vacuum).", "The program warned of the layer with a hole (density in vacuum)."]}}, "Al₂O₃": {"form": "a layer of C₆H₆N from aniline, held by N–Al bonds, in place of some of the face's OH (aniline + OH* → C₆H₆N* + H₂O)", "molecules_in_the_cell": 5, "bonds_to_the_face": {"N–Al": {"for_each_molecule": 1.4, "mean_Å": 1.93}}, "hydrogen_bonds": {"the face's O–H to its N": {"for_each_molecule": 0.4, "mean_Å": 2.1}}, "share_of_the_face_hidden_from_above": 0.94, "widest_opening_from_above_Å": 1.5, "widest_opening_with_one_missing_Å": 2.7, "face's_protons_left_in_the_cell": {"O–H": 3}, "energy_of_adding_the_first_eV": {"r²SCAN+rVV10": 0.14, "rev-vdW-DF2": 0.19, "optB88-vdW": 0.05, "HSE06-D3(BJ)": -0.06, "ωB97M-V": 0.06, "spread": "0.25 eV (179%)"}, "loss_by_heat": {"equation": "C₆H₆N* + H* → aniline", "doubts": ["Some of these results are doubtful; see the notes after them."], "note": "In r²SCAN+rVV10 its top is crossed far faster than this, and the rate is set by the escape of what leaves.", "reaction_energy_with_the_by_product_adsorbed_eV": {"r²SCAN+rVV10": -0.53, "rev-vdW-DF2": -0.49, "optB88-vdW": -0.52, "HSE06-D3(BJ)": -0.57, "ωB97M-V": -0.64, "spread": "0.15 eV (28%)"}, "reaction_energy_with_the_by_product_in_the_gas_eV": {"r²SCAN+rVV10": 1.11, "rev-vdW-DF2": 1.03, "optB88-vdW": 1.32, "HSE06-D3(BJ)": 1.11, "ωB97M-V": 1.23, "spread": "0.29 eV (26%)"}, "vibrations": "calculated", "log10_rate_per_molecule_per_second": {"r²SCAN+rVV10": [0.8, 4.2, 6.6], "rev-vdW-DF2": [2.2, 5.4, 7.5], "optB88-vdW": [-1.5, 2.4, 5.0], "HSE06-D3(BJ)": [0.4, 6.3], "ωB97M-V": [-1.8, 2.1, 4.8]}, "notes_on_the_results": {"doubts": ["The layer is crowded, in that its weakest molecule gains 0.3 eV less than a lone one in r²SCAN+rVV10. Any one molecule's loss can relieve that, so a fast loss may only thin the layer."]}}, "loss_by_H₂": {"equation": "C₆H₆N* + H₂ → aniline + H*", "doubts": ["Some of these results are doubtful; see the notes after them."], "reaction_energy_with_the_by_product_in_the_gas_eV": {"r²SCAN+rVV10": 1.55, "rev-vdW-DF2": 1.4, "optB88-vdW": 1.68, "HSE06-D3(BJ)": 1.52, "ωB97M-V": 1.68, "spread": "0.28 eV (18%)"}, "vibrations": "calculated", "log10_rate_per_molecule_per_second": {"r²SCAN+rVV10": [-16.8, -12.8, -10.2], "rev-vdW-DF2": [-16.6, -12.7, -10.0], "optB88-vdW": [-16.9, -12.9, -10.2], "HSE06-D3(BJ)": [-17.0, -13.0, -10.3], "ωB97M-V": [-18.5, -14.3, -11.4], "spread": [1.9, 1.4]}, "notes_on_the_results": {"doubts": ["The layer is crowded, in that its weakest molecule gains 0.3 eV less than a lone one in r²SCAN+rVV10. Any one molecule's loss can relieve that, so a fast loss may only thin the layer."]}}, "notes_on_the_results": {"doubts": ["At 200 °C, with the inhibitor at 100 Pa and what it gives off at 0.1 Pa, this layer's free energy is about 1.2 eV a cell above that of the clean face, by r²SCAN+rVV10 and a lone molecule's thermal terms. So it would fill only with more of the inhibitor, or less of that gas."]}}}, "precursor_on_a_full_layer": {"TiN(100)": {"cell": "1.78 nm², with 264 atoms in the slab and its layer, 2×2 k-points and a cutoff of 540 eV", "not_searched": ["The clean face's reaction Mo(cht)(CO)₃ → C₁₀H₇MoO₃* + H*, by C–H scission, with the H going to the face's N wasn't searched here.", "The clean face's reaction Mo(cht)(CO)₃ → MoC₁₀H₈O₃*, with new covalent bonds wasn't searched here."], "whole_molecule": {"held_by": "no bond or hydrogen bond, going by distances", "shortest_distances_Å": {"its C to an inhibitor's H": 2.64}, "height_of_its_Mo_above_the_undisturbed_layer's_highest_heavy_atom_Å": 3.8, "bader_charge_of_the_bound_molecule_e": -0.02, "binding_energy_eV": {"r²SCAN+rVV10": -0.52, "rev-vdW-DF2": -0.44, "optB88-vdW": -0.64, "spread": "0.20 eV (38%)"}, "vibrations": "estimated", "desorption": {"log10_rate_constant_per_second": {"r²SCAN+rVV10": ["at once", "at once", "at once"], "rev-vdW-DF2": ["at once", "at once", "at once"], "optB88-vdW": [11.7, 12.9, "at once"]}}}}, "Al₂O₃": {"note": "These take the layer as given, though r²SCAN+rVV10 doesn't show it to stay at 150 or 250 or 350 °C.", "cell": "1.11 nm², with 166 atoms in the slab and its layer, 1×1 k-points and a cutoff of 540 eV", "not_searched": ["The clean face's reaction O–H* + Mo(cht)(CO)₃ → O–Mo(CO)₃(cht·H)* wasn't searched here."], "whole_molecule": {"held_by": "no bond or hydrogen bond, going by distances", "shortest_distances_Å": {"its Mo to an inhibitor's H": 3.24}, "height_of_its_Mo_above_the_undisturbed_layer's_highest_heavy_atom_Å": 3.3, "bader_charge_of_the_bound_molecule_e": -0.01, "binding_energy_eV": {"r²SCAN+rVV10": -0.59, "rev-vdW-DF2": -0.52, "optB88-vdW": -0.74, "HSE06-D3(BJ)": -0.63, "spread": "0.22 eV (37%)"}, "vibrations": "estimated", "desorption": {"log10_rate_constant_per_second": {"r²SCAN+rVV10": [12.3, "at once", "at once"], "rev-vdW-DF2": ["at once", "at once", "at once"], "optB88-vdW": [10.5, 11.9, 12.9], "HSE06-D3(BJ)": [11.8, 13.0, "at once"]}}}}}, "precursor_on_a_layer_with_one_molecule_missing": {"Al₂O₃": {"note": "These take the layer as given, though r²SCAN+rVV10 doesn't show it to stay at 150 or 250 or 350 °C.", "cell": "1.11 nm², with 155 atoms in the slab and its layer, 1×1 k-points and a cutoff of 540 eV", "doubts": ["Some of these results are doubtful; see the notes after them."], "not_searched": ["The clean face's reaction O–H* + Mo(cht)(CO)₃ → O–Mo(CO)₃(cht·H)* wasn't searched here."], "whole_molecule": {"held_by": "no bond or hydrogen bond, going by distances", "shortest_distances_Å": {"its Mo to an inhibitor's H": 3.15}, "height_of_its_Mo_above_the_undisturbed_layer's_highest_heavy_atom_Å": 2.7, "bader_charge_of_the_bound_molecule_e": -0.01, "binding_energy_eV": {"r²SCAN+rVV10": -0.72, "rev-vdW-DF2": -0.61, "optB88-vdW": -0.86, "HSE06-D3(BJ)": -0.75, "ωB97M-V": -0.79, "spread": "0.25 eV (35%)"}, "vibrations": "estimated", "desorption": {"log10_prefactor_per_second_at_250_C": 17.9, "log10_rate_constant_per_second": {"r²SCAN+rVV10": [10.7, 12.1, 13.1], "rev-vdW-DF2": [12.0, "at once", "at once"], "optB88-vdW": [9.1, 10.8, 11.9], "HSE06-D3(BJ)": [10.4, 11.8, 12.8], "ωB97M-V": [9.9, 11.4, 12.5], "spread": [2.9, null, null]}}}, "notes_on_the_results": {"doubts": ["D3's coefficients for Mo switch near these structures, by a step of about 0.14 eV for each such atom, so HSE06-D3(BJ)'s values are less sure."]}}}, "run_times": {"about": "Measured hours of all the calculations that this pair draws on, most of which other records share. A card is a GPU.", "programs": ["dft", "dft", "PET-MAD-S 1.6.0", "simple-dftd3 1.7"], "r²SCAN+rVV10": {"core_hours": 1985.67, "card_hours": 2.46}, "rev-vdW-DF2": {"core_hours": 244.57}, "optB88-vdW": {"core_hours": 248.23}, "HSE06-D3(BJ)": {"core_hours": 9.09, "card_hours": 0.17}, "ωB97M-V": {"core_hours": 70.45, "card_hours": 0.28}, "searches, and other runs": {"core_hours": 1021.98, "card_hours": 0.34}}}